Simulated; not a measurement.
{"formula": "Y2HfO5", "space_group": "Cmcm", "property": "refractive index and optical absorption", "method": {"name": "r²SCAN by independent particles, moved to HSE06's gap, without excitons, local fields, phonons or spin–orbit coupling", "program": "dft", "known_error": "In our tests on 54 crystals with direct gaps over 1.2 eV, it missed the refractive index measured below the gap by 3% on average, while Abbe numbers were about a quarter too high, and absorption near the edge was often only half the measured."}, "notes": ["The remaining notes are on the crystal's structure and ground state.", "The gap in r²SCAN is typically 20 to 30% too narrow, by our tests."], "caution": "The crystal's structure or ground state is in some doubt; see the notes after the results.", "values": {"refractive_index_at_long_wavelengths": 1.85, "electronic_permittivity": 3.43, "refractive_index_at_589_nm": 1.88, "refractive_index_at_589_nm_by_polarisation": {"along a": 1.86, "along b": 1.89, "along c": 1.88}, "birefringence_at_long_wavelengths": 0.035, "birefringence_at_589_nm": 0.037, "abbe_number": 47, "onset_of_direct_absorption_at_1_per_μm_eV": 6.17, "onset_above_band_gap_eV": 0.38, "onset_of_direct_absorption_at_10_per_μm_eV": 7.15, "direct_absorption_at_589_nm_per_μm": 0, "efficiency_of_an_ideal_solar_cell_0.5_μm_thick_by_direct_absorption_percent": 0.0}, "structure": {"cell": {"a": 4.09, "b": 11.188, "c": 10.835}, "sites": [["Y", "8f", 0, 0.1395, 0.0662], ["Hf", "4c", 0, 0.8231, 0.25], ["O", "4c", 0, 0.2653, 0.25], ["O", "8f", 0, 0.0486, 0.6191], ["O", "8f", 0, 0.2909, 0.5875]], "relaxed_in": "r²SCAN", "starting_structure": "a calculated one from the Materials Project"}, "ground_state": {"method": "r²SCAN", "program": "dft", "energy_above_hull_meV_per_atom": 50, "magnetic_order": "none"}, "notes_on_the_results": {"notes": ["Every transition is moved up by 1.05 eV, which makes the least direct gap 5.94 eV, as in HSE06. The band gap in HSE06 is 5.79 eV, and without phonons nothing is absorbed between the two.", "The transition across r²SCAN's least direct gap, at Γ, is weak: its Kane energy 2|p|²/m is 0.82 eV, as a mean over polarisations (0.09 along a, 0.00 along b and 2.4 along c). That is summed over the 2 transitions within about 0.03 eV of the lowest. The first transition at that point whose mean Kane energy is 1 eV or more lies 0.53 eV higher.", "Some polarisation reaches 1 per μm at 5.97 eV, and at 6.92 eV all of them do, a spread of 0.95 eV. By axis, it is first reached at 6.92 eV along a, 6.46 eV along b and 5.97 eV along c.", "Up to 13 eV, the mean ε₂, smoothed, has peaks of 5.9 at 8.1 eV, 5.0 at 10.4 eV and 4.8 at 11.9 eV.", "The onsets share the error of HSE06's gap. In our tests on crystals other than halides to which it gave 4 to 6 eV, HSE06 missed 14 measured band gaps by 0.4 eV on average, nearly always too narrow, and 28 edges of absorption by as much, either way.", "The remaining notes are on the crystal's structure and ground state.", "Another structure of this formula, one from the Materials Project in space group Pnma, lies 18 meV per atom below the crystal."]}, "run_times": {"this_property": ["HSE06 single point (16 atoms, 24 k-points): 34 s on 16 vCPUs (AMD EPYC).", "r²SCAN single point with independent-particle optics, 2 runs (16 atoms, 80 k-points): 30 s (1 k-point for the optics, 63 empty bands) and 6.0 min (82 empty bands) on 4 vCPUs (Intel Xeon).", "Together these used 35 vCPU-minutes."]}}